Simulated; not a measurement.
{"material": "amorphous As₄₇Te₅₃", "nominal_atomic_percent": {"As": 47.0, "Te": 53.0}, "how_its_cells_were_made": "A learned potential (a NEP) cooled 6 melts of about 100 atoms (starting temperature 1200 K) at 0.7 K/ps, under 0.3 GPa, and another, PET-MAD, annealed them. VASP, in r²SCAN+rVV10 without spin, then relaxed each glass's atoms and volume at 0 K. The melts were cooled under a load, which was chosen to bring six trial glasses near their measured densities. So fast a quench leaves more disorder than a real glass has, and the composition may really crystallise or unmix.", "cell": "Number 2 of 6. One cell's values scatter about the glass's.", "atoms_in_the_cell": {"As": 48, "Te": 54}, "structure": {"method": "A learned potential's quench, last relaxed in r²SCAN+rVV10 by our DFT code.", "cubic_cell_side_angstrom": 14.774, "positions_angstrom": {"As": [[3.76, 7.08, 5.37], [12.48, 4.29, 11.73], [8.73, 1.74, 0.45], [1.88, 5.3, 7.84], [6.45, 4.96, 2.69], [4.3, 13.26, 5.09], [14.21, 9.41, 13.05], [7.27, 0.85, 9.57], [4.57, 6.21, 1.68], [0.13, 3.99, 9.01], [14.29, 9.82, 0.71], [12.03, 6.68, 11.34], [7.44, 3.16, 8.63], [8.17, 12.37, 1.31], [7.14, 6.82, 4.25], [4.3, 6.32, 10.8], [11.74, 2.51, 8.23], [3.01, 5.05, 4.14], [3.48, 14.12, 10.65], [10.09, 0.85, 7.43], [5.88, 6.23, 6.37], [6.19, 10.91, 1.53], [4.6, 1.82, 2.8], [5.11, 3.76, 4.36], [6.76, 14.17, 12.89], [4.75, 12.76, 13.57], [1.74, 3.87, 0.71], [9.99, 9.46, 7.91], [6.7, 0.35, 0.43], [5.92, 7.09, 14.6], [5.09, 7.97, 3.42], [10.2, 9.8, 10.36], [2.86, 10.06, 6.46], [2.72, 0.42, 5.29], [1.69, 3.85, 5.88], [2.87, 14.36, 13.07], [10.01, 10.81, 2.18], [1.08, 5.32, 10.86], [9.31, 3.79, 10.11], [6.68, 6.41, 10.1], [11.24, 0.46, 5.25], [5.9, 9.77, 9.2], [1.04, 12.7, 12.87], [12.71, 7.49, 13.61], [14.6, 4.81, 12.88], [0.67, 13.0, 7.95], [8.56, 2.56, 6.48], [4.65, 11.99, 11.26]], "Te": [[13.36, 1.69, 6.29], [8.95, 10.21, 4.49], [2.93, 11.05, 3.98], [6.11, 10.89, 4.18], [14.22, 7.19, 9.95], [3.54, 1.34, 7.59], [7.96, 14.05, 4.03], [12.41, 9.93, 8.86], [14.03, 4.36, 1.49], [6.9, 8.6, 7.03], [9.7, 6.05, 8.76], [10.68, 9.09, 13.92], [12.86, 0.99, 10.13], [12.1, 12.38, 2.75], [14.59, 7.63, 4.85], [3.65, 8.34, 9.28], [6.39, 0.04, 6.16], [7.54, 8.62, 1.21], [10.91, 6.87, 2.47], [1.08, 1.46, 9.16], [1.13, 2.55, 13.26], [7.24, 8.71, 11.23], [10.02, 4.82, 6.17], [2.24, 10.95, 11.28], [12.92, 13.14, 9.02], [1.95, 2.16, 2.77], [7.48, 4.64, 11.84], [9.05, 0.95, 11.5], [10.61, 4.17, 3.17], [0.51, 13.81, 5.41], [0.99, 7.71, 1.51], [4.05, 13.59, 2.14], [1.36, 14.27, 1.68], [8.16, 11.74, 13.49], [0.34, 10.5, 7.18], [8.87, 11.82, 7.54], [8.41, 1.97, 3.11], [14.11, 4.89, 5.38], [1.58, 11.51, 0.43], [12.35, 11.29, 13.13], [5.14, 2.53, 0.32], [12.01, 12.7, 5.47], [4.1, 12.05, 7.53], [9.57, 6.2, 14.56], [4.03, 4.35, 9.01], [10.39, 14.53, 14.74], [2.07, 7.21, 13.72], [4.23, 8.9, 13.69], [11.87, 8.07, 4.97], [12.81, 0.95, 14.08], [10.94, 3.89, 13.82], [13.35, 1.73, 1.96], [9.41, 12.32, 10.3], [5.2, 1.31, 11.22]]}}, "density": {"method": "The volume that VASP's r²SCAN+rVV10 gave after the learned potential's quench.", "known_error": "It was about 4% under the measured density in 32 chalcogenide glasses and films.", "g_per_cm3": 5.4}, "thermal_conductivity": {"method": "Calculated by the harmonic theory of Allen and Feldman, in r²SCAN+rVV10 without spin, by our plane-wave PAW DFT code. That relaxed the cell's atoms again at its volume, to 0.003 eV/Å, and found its force constants by perturbation theory, at 300 eV and Γ. They were interpolated to 4×4×4 wavevectors. The long-ranged forces of the Born charges are left out in this cell, where the filled and empty levels at that k-point, which may be a defect's, lie within 0.5 eV, and the levels there are smeared by 0.05 eV. A mode's diffusivity sums its couplings to the others by the heat flux, and we gave that sum's delta function a Gaussian's standard deviation of 0.31 meV, which is four spacings of the lower half of the modes. The modes have Bose–Einstein statistics, and the structure is frozen at every temperature. Anharmonicity, the long free paths of sound waves, any electrons' heat and a film's interfaces are left out.", "known_error": "It usually reads low, and it failed its check on changes. For about 35 chalcogenide glasses and films at room temperature, it gave a median of about 0.75 of the measured value, and 0.6 to 1.15 for eight in ten. Most bulk selenides read about 0.7, as did Ge₂Sb₂Te₅, the best-measured film, while one laboratory's films and two Te-rich glasses mostly read high. It followed the changes among bulk Ge–Ga–Se glasses, but among like tellurides it did worse than assuming none. Other temperatures are unchecked, and many such glasses soften or crystallise below 600 K.", "at_300_k_w_per_m_k": 0.127, "along_x_y_and_z_at_300_k_w_per_m_k": [0.131, 0.135, 0.115], "by_temperature_w_per_m_k": {"100 K": 0.12, "150 K": 0.124, "200 K": 0.126, "250 K": 0.127, "300 K": 0.127, "400 K": 0.128, "500 K": 0.128, "600 K": 0.128}}, "run_times": ["r²SCAN+rVV10 relaxation, perturbation theory and Allen–Feldman sums in our DFT code (102 atoms): 3,711 s on 16 vCPUs (AMD EPYC)."]}